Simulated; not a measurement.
{"formula": "PtS2", "space_group": "P-3m1", "property": "point defect", "of": {"defect": "As on S's site"}, "method": {"name": "r²SCAN+rVV10 supercell at one k-point, searched from several starting structures in PBEsol, corrected for its size, and set against HSE06's band edges", "program": "VASP 6.6.1, with our DFT code for the band edges and the permittivity, and pydefect 0.10.1 for the correction", "known_error": "Twenty-four acceptors' levels were 0.26 eV from measured ones on average, and mostly too deep; formation energies were 0.5 eV off for Schottky and Frenkel pairs, nearly all in halides, and a like calculation of neutral oxygen vacancies was 0.8 eV off."}, "notes": ["Charges from +1 to −1 were calculated, in a supercell of 54 atoms whose images lie 10.7 Å apart. There, at one mean-value k-point, away from Γ, VASP relaxed nine defect structures with PBEsol, and then, with r²SCAN+rVV10, the best at each charge that the defect held. A relaxation stops, often at its first step in the second functional, once it is predicted to gain under 4 meV more in the first or 8 meV in the second, and that gain is counted. One that runs out of steps may have up to 50 meV left. The size correction (after Kumagai and Oba) uses a static permittivity of 9.8 to 19.3 by axis.", "This method has missed carriers that trap themselves on low-spin Co in its oxides, so it may miss one on Pt here, and a level near a band edge may in truth be deeper.", "Only the nearest neighbours are listed, so longer bonds may be left out."], "caution": "Some of these results are doubtful; see the notes after them.", "values": {"host_band_gap_eV": 1.22, "stable_charges": [0, -1], "transition_levels": [{"charges": "0/-1", "above_valence_band_eV": 0.24, "below_conduction_band_eV": 0.98}], "formation_energy_with_fermi_level_at_valence_band_top_eV": {"0": 1.19, "-1": 1.43}, "formation_energy_with_fermi_level_in_mid_gap_eV": 0.82, "growth_for_these_energies": {"favours_the_defect": "most", "chemical_potentials_from_elements_at_0_K_eV": {"As": -0.31, "S": -0.08}, "in_equilibrium_with": ["solid PtAs₂ from the Materials Project"]}, "unpaired_electrons": {"0": 1, "-1": 0}}, "structure": {"cell": {"a": 3.552, "c": 5.128}, "sites": [["Pt", "1a", 0, 0, 0], ["S", "2d", "1/3", "2/3", 0.2391]], "relaxed_in": "r²SCAN+rVV10", "starting_structure": "a calculated one from the Open Quantum Materials Database"}, "ground_state": {"method": "r²SCAN+rVV10", "program": "our DFT code", "energy_above_hull_meV_per_atom": 0, "magnetic_order": "none"}, "notes_on_the_results": {"notes": ["Aligned by the mean electrostatic potential, HSE06's valence-band top lies 0.21 eV below r²SCAN+rVV10's, and its conduction-band bottom 0.23 eV above r²SCAN+rVV10's, whose gap is 0.78 eV with the supercell's settings. These values leave out spin–orbit coupling, which widens the ground state's gap by 0.05 eV. Unless it is said below, a deep level stays put while those edges move, so its depth changes by that edge's shift.", "At a charge of 0 the hole has a wide orbital made of the band's own states, so that hole's energy is counted from the valence-band top, and moves with it from r²SCAN to HSE06.", "At a charge of −1, it has 3 Pt at 2.50 Å, where S had 3 Pt at 2.39 Å. At a charge of 0, with one unpaired electron and 40% of the atoms' spin on one As and three S, it has 3 Pt at 2.45 Å, where S had 3 Pt at 2.39 Å.", "The following capture's numbers are only for information, and aren't settled, since a carrier has a wide orbital, which so small a cell confines. At a charge of 0 the defect can capture an electron from the conduction-band bottom, which frees 0.98 eV. The atoms then move, by 1.9 amu^½ Å in mass-weighted distance, and give 0.07 eV to phonons, so the emission peaks at 0.92 eV. They relax too little within the cell for the phonons' energy to be told from noise, but by a classical estimate the band is 0.14 eV wide at half its height at 300 K. As it came, that energy is 27 meV, for a Huang–Rhys factor of 2.5, which is only for information. The two states' parabolas cross 3.1 eV up, which is the classical barrier to capture without light. Any error in HSE06's gap passes into these energies.", "With the Fermi level at the valence-band top, the formation energy is 1.21 eV at a charge of +1. By these runs that charge is never stable, and in a larger cell the defect may not keep it.", "The remaining notes are on the crystal's structure and ground state.", "The crystal's relaxation began in space group C2/m with 3 atoms in the primitive cell, and ended within 0.03 Å of the higher symmetry of space group P-3m1.", "At its size, the gap in r²SCAN+rVV10 is typically 20 to 40% too narrow, by our tests, and can be under half the real one."]}, "run_times": {"this_property": ["Our DFT code, r²SCAN single point, 2 runs (3 atoms): 4 s (240 k-points) and 8 s (864 k-points) on 4 vCPUs.", "Our DFT code, r²SCAN single point with band energies, 3 runs (3 atoms, 450 k-points): from 4 s (bands at 47 k-points) to 7 s (bands at 232 k-points) on 4 vCPUs, summing to 15 s.", "Our DFT code, HSE06 single point with band energies (3 atoms, 288 k-points, bands at 3 k-points): 12 s on 16 vCPUs (AMD EPYC).", "Our DFT code, HSE06 single point (3 atoms, 288 k-points): 9 s on 16 vCPUs (Intel Xeon).", "Our DFT code, r²SCAN single point with band energies (3 atoms, 384 k-points, bands at 4 k-points): 4 s on 4 vCPUs (Intel Xeon).", "Our DFT code, r²SCAN DFPT Γ-point phonons, permittivity and Born charges with their ground state (3 atoms, 450 k-points, 1,323-point k-mesh for the density and further k-points of its own for the field's response): 48 s on 4 vCPUs (Intel Xeon).", "pydefect, finite-size charge corrections, 10 runs: 2 s each on 4 vCPUs (Intel Xeon), summing to 20 s.", "Its runs, timed or not, include those on the perfect crystal, and any on an element, but not those behind its hull of competing phases."]}}